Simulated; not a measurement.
{"property": "migration barrier of a dopant or an impurity", "host": "HfSiO4", "host_structure": "zircon-type", "guest": "Br", "defect": "interstitial Br", "charge": -1, "unpaired_electrons": 0, "choice_of_charge": "A rough first look in r²SCAN tried the charges +1 and −1. This one was taken as the lowest of those over part of the gap. It needn't be the stable one at a given Fermi level.", "definition": "The highest point of the lowest path that was found on which the guest can travel without end in at least one direction, counted from the defect's lowest form (a form is a relaxed local minimum), at a fixed charge and spin. As for diffusion in equilibrium, the path needn't pass through that form, though a guest that starts there has to get out of it first. The guest may take a host atom's site while that atom stays beside it (within 3.3 Å for the lowest form, unless the path has a lower one, and about 4.7 Å on the way, or 0.3 Å more in the larger cell). It leaves out the energy to form the defect, and any trapping at others.", "method": "Plane-wave PAW DFT in our DFT code, on the host's r²SCAN lattice, with the supercell fixed and all atoms free. Forms were relaxed from many starts and joined by climbing-image elastic bands, in r²SCAN at 420 eV, in 96 sites with one mean-value k-point. The search then went on from its low forms and hops in 324 sites with the Γ point. In all it took 186 relaxations and 121 bands in r²SCAN. r²SCAN's barrier is from single points on the deciding structures, at 520 eV with one mean-value k-point. HSE06's adds to each of those the change from r²SCAN to HSE06 in the 96-site cell, where both relaxed the forms and the bands. HSE06 had no search of its own. The barrier has no spin polarisation. Single points at 420 eV, with the searches' k-points, then tested the lowest form and the highest saddle against r²SCAN's triplet and, if that lay under 2.5 eV above, against a start with opposite spins. Warnings about magnetism can come from those. A charged cell has a uniform background, and no correction, which would nearly cancel in a barrier. There is no zero-point, thermal, spin–orbit or added dispersion term.", "known_errors": "Against measured barriers of interstitials, r²SCAN missed 13 in covalent semiconductors, mostly silicon, by 0.11 eV on average (at worst 0.75 too low); 5 of H, Li and He in TiO₂, SnO₂ and In₂O₃ by 0.42 eV on average (at worst 1.15 too low); and 10 loosely measured ones, most in nitrides, by 0.43 eV on average (at worst 1.15 too low). HSE06 did about as well. None was of a halogen or in HfO₂, ZrO₂ or Al₂O₃, and a measured barrier can include trapping or be along a harder direction. The search can miss a lower form or path. A second one, with other random starts and twice the effort, moved 3 of 97 barriers by over 0.1 eV. VASP, on the same structures, came within 0.02 eV of 18 r²SCAN barriers of closed-shell defects in hosts with a gap, on average, and 0.11 at worst.", "doubts": ["Some of these results are doubtful; see the notes after them."], "migration_barrier_eV": {"r2SCAN": 0.19, "HSE06": 0.19}, "r2SCAN_barrier_is_for_travel": "along [0 0 1]", "directions": {"about": "These are r²SCAN's as relaxed, and those by extent count from form A. Directions and planes are in the conventional cell, and stand for their equivalents, which together may span more dimensions than one path does. All but the lowest had a lighter search, and so are upper bounds.", "r2SCAN_barriers_by_extent_of_travel_eV": {"along [0 0 1]": 0.19, "in all three dimensions": 1.2}}, "path": {"about": "Structures and energies here are r²SCAN's as relaxed, before the final single points, and energies count from form A. A letter stands for all of a form's copies by symmetry, and a hop may be taken either way. Up to five of the lowest forms are listed, with those on the path. Other atoms than those named may lie well off their sites.", "forms": {"A": {"r2SCAN_energy_eV": 0.0, "is": "Br 0.7 Å from a site of O, with a displaced O atom 2.7 Å from it. Nearest to the guest are 1 Si at 2.28 Å, 2 Hf at 2.48 to 2.64 Å and 8 O at 2.63 to 2.75 Å."}, "B": {"r2SCAN_energy_eV": 0.05, "is": "Br between the sites, with a displaced O atom 2.5 Å from it. Nearest to the guest are 1 Si at 2.21 Å, 1 Hf at 2.51 Å and 6 O at 2.53 to 2.71 Å."}, "C": {"r2SCAN_energy_eV": 0.05, "is": "Br 0.5 Å from a site of O, with a displaced O atom 2.7 Å from it. Nearest to the guest are 1 Si at 2.22 Å, 2 Hf at 2.49 to 2.69 Å and 4 O at 2.65 to 2.77 Å."}, "D": {"r2SCAN_energy_eV": 0.14, "is": "Br between the sites. Nearest to the guest are 1 Si at 2.35 Å, 5 O at 2.41 to 2.63 Å, 2 Hf at 2.56 to 2.60 Å, 2 Si at 2.86 to 2.88 Å and 1 O at 2.89 Å."}, "E": {"r2SCAN_energy_eV": 0.71, "is": "Br 0.4 Å from a site of O, with a displaced O atom 3.1 Å from it. Nearest to the guest are 1 Si at 2.16 Å, 2 Hf at 2.52 to 2.65 Å and 2 O at 2.67 to 2.68 Å."}}, "hops": [{"hop": 1, "between": ["D", "D"], "largest_moves": "Br by 1.0 Å", "r2SCAN_energies_along_it_eV": [0.14, 0.19, 0.19, 0.19, 0.14], "is_the_highest": true}, {"hop": 2, "between": ["D", "D"], "largest_moves": "Br by 0.7 Å", "r2SCAN_energies_along_it_eV": [0.14, 0.17, 0.18, 0.17, 0.14]}], "a_sequence_of_hops_that_repeats": [1, 2], "at_the_highest_saddle": "Nearest to the guest are 6 O at 2.44 to 2.69 Å, 2 Hf at 2.54 Å and 2 Si at 2.62 Å.", "r2SCAN_top_of_the_lowest_path_found_that_passes_through_A_as_relaxed_eV": 0.26}, "r2SCAN_as_relaxed_by_sites_in_the_supercell_eV": {"96": 0.2, "324": 0.19, "96, for the larger cell's form and saddle": 0.2}, "structures": {"about": "The cells are the host's r²SCAN ones. The atoms are those within 4.5 Å of the guest, in Å from it, as r²SCAN relaxed them. The saddle needn't lie beside the lowest form.", "space_group": "I4_1/amd (141)", "conventional_cell_ang": [[6.582, 0.0, 0.0], [0.0, 6.582, 0.0], [0.0, 0.0, 5.971]], "supercell_ang": [[-9.872, 9.872, 8.957], [9.872, -9.872, 8.957], [9.872, 9.872, -8.957]], "lowest_form": ["Br 0.00 0.00 0.00", "Si -1.09 1.63 1.16", "Hf -0.77 -2.28 -0.61", "O 0.34 1.51 2.12", "Hf -0.68 1.38 -2.15", "O 1.47 1.45 -1.70", "O -2.46 0.74 0.75", "O 0.55 -2.23 1.42", "O -0.72 -0.80 -2.48", "O -0.80 2.61 -0.12", "O 2.69 0.10 0.51", "O 1.37 -2.17 -0.97", "Si 2.64 1.34 -0.56", "O -1.90 -2.09 1.32", "Si -0.70 -2.02 2.43", "Hf 2.60 -2.02 0.95", "O -2.72 1.24 -1.68", "O -2.80 -1.97 -0.97", "O -0.73 -0.73 3.45", "O 2.57 2.53 0.55", "Hf 2.52 1.33 2.44", "O -1.94 2.10 2.48", "Si 2.59 -2.02 -2.03", "O 2.54 -0.77 2.84", "Si -3.82 1.18 -0.42", "O 2.57 -0.77 -3.08", "Si -0.71 -2.00 -3.55", "O -0.75 -3.27 -2.50", "O 0.54 1.31 -3.98", "O -0.69 3.41 -2.47", "O -0.70 -4.22 -0.15", "Hf -0.70 1.42 4.02", "O 3.86 1.33 -1.62", "O 3.81 -2.00 -0.96"], "highest_saddle": ["Br 0.00 0.00 0.00", "O 0.71 2.30 0.38", "O 0.71 -2.30 -0.38", "Hf -1.73 -1.69 -0.77", "Hf -1.73 1.69 0.77", "O -2.16 0.40 -1.30", "O -2.16 -0.40 1.30", "Si 1.78 1.77 -0.75", "Si 1.78 -1.77 0.75", "O 1.87 0.53 -1.87", "O 1.86 -0.53 1.87", "O -0.40 -1.62 -2.61", "O -0.40 1.62 2.61", "Si -1.72 1.62 -2.25", "Si -1.72 -1.62 2.25", "Hf 1.72 -1.70 -2.22", "Hf 1.72 1.70 2.22", "O 2.99 -1.60 -0.33", "O 2.99 1.60 0.33", "O -1.63 2.82 -1.15", "O -1.63 -2.82 1.15", "O -0.43 1.59 -3.25", "O -0.43 -1.59 3.25", "O 1.81 2.92 -1.90", "O 1.81 -2.92 1.90", "O -3.77 1.72 0.37", "O -3.77 -1.72 -0.37", "O -1.63 3.76 1.16", "O -1.63 -3.76 -1.16", "O -2.85 -1.76 -2.69", "O -2.85 1.76 2.69", "Si -1.59 -1.66 -3.72", "Si -1.59 1.66 3.72", "Hf 1.69 1.64 -3.71", "Hf 1.69 -1.64 3.71", "O 1.68 -0.43 -4.14", "O 1.68 0.43 4.14"]}, "notes_on_the_results": {"doubts": ["In r²SCAN a form with the displaced host atom further from the guest, or the host further rearranged, lies up to 1.1 eV below the lowest compact form. It isn't the zero here, so the barrier may be too low by that much, or the defect may break up before it travels."]}, "warnings_in_any_run_including_those_set_aside": {"cutoff_below_recommended": "The cutoff of 420 eV is below the recommended 500 eV.", "changed_orbitals": "An atom's p, d or f electrons moved to other orbitals or atoms between two SCF runs.", "neb_end_point": "The first end point is at least 0.058 eV higher than another geometry on the same side of the energy maximum, so the barrier from this end point is underestimated."}, "run_times": ["a first look at one charge, with several r²SCAN relaxations side by side, in our DFT code (97 atoms): 285 s on 16 vCPUs (AMD EPYC).", "a stretch of the search, which is many r²SCAN relaxations and elastic bands, in our DFT code, 3 runs (97 to 325 atoms): 5,063 to 6,327 s each on 16 vCPUs (AMD EPYC).", "r²SCAN single point, in our DFT code, 2 runs (97 atoms): 23 s each on 16 vCPUs (AMD EPYC).", "r²SCAN single point, at the higher cutoff and on the finer mesh, in our DFT code, 5 runs (325 atoms): 135 to 169 s each on 16 vCPUs (AMD EPYC).", "relaxations in r²SCAN and then in HSE06, in our DFT code, 3 runs (97 atoms): 78 to 125 s each on 16 vCPUs (AMD EPYC).", "elastic bands in r²SCAN and then in HSE06, with their ends' relaxations, in our DFT code, 2 runs (97 atoms): 374 to 386 s each on 16 vCPUs (AMD EPYC).", "HSE06 single point, in our DFT code (97 atoms): 75 s on 16 vCPUs (AMD EPYC).", "r²SCAN single points that test a closed shell against spin-polarised states, in our DFT code, 3 runs (97 to 325 atoms): 43 to 305 s each on 16 vCPUs (AMD EPYC)."]}